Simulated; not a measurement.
{"formula": "Ba2CoO4", "space_group": "Pnma", "property": "lattice thermal conductivity", "of": {"temperature_K": 300}, "method": {"name": "the phonons' Boltzmann equation by relaxation times, with three-phonon and isotope scattering but none by spins, and wave-like tunnelling between branches, on forces from r²SCAN+U", "program": "The DFT code and phono3py 4.13, with our own scripts for the force constants", "known_error": "In our tests near 300 K, some in PBEsol, crystals that were too anharmonic for this method or had imaginary modes came out at 0.3 to 4 times the measured value."}, "notes": ["The crystal is taken as perfectly ordered, and any mixing of its elements on one kind of site, as in a solid solution, would usually lower the conductivity, and greatly if their masses differ widely.", "An element's sites are numbered in the order in which the structure lists them.", "Wavevectors q are in the reciprocal axes of the conventional cell.", "The remaining notes are on the crystal's structure and ground state.", "In our tests on oxides, the gap in r²SCAN with a U missed measured ones by 0.5 eV on average, and was about as often too wide as too narrow.", "r²SCAN+U can choose the wrong magnetic order, or give one to a crystal that really has none."], "caution": "Some of these results are doubtful; see the notes after them.", "values": {"conductivity_W_per_m_K": null}, "structure": {"cell": {"a": 7.633, "b": 5.878, "c": 10.494}, "sites": [["Ba", "4c", 0.0111, 0.25, 0.1905], ["Ba", "4c", 0.3514, 0.25, 0.9223], ["Co", "4c", 0.2761, 0.25, 0.5775], ["O", "4c", 0.0089, 0.25, 0.9162], ["O", "4c", 0.1912, 0.25, 0.4166], ["O", "8d", 0.1838, 0.0015, 0.6483]], "relaxed_in": "r²SCAN+U (U = 2.3 eV on Co)", "starting_structure": "a calculated one from the Materials Project"}, "ground_state": {"method": "r²SCAN+U", "program": "dft", "energy_above_hull_meV_per_atom": 0, "magnetic_order": "antiferromagnetic"}, "notes_on_the_results": {"notes": ["The conductivity isn't settled, since the fitted force constants give imaginary phonons, among them one of 9i cm⁻¹ at q = (0, 0, 1/4) (in the Brillouin zone of Pnma), moving the atoms mostly along b, with 64% of its kinetic energy on Ba (34% on Ba2 and 30% on Ba1), 22% on O (10% on O3) and 14% on Co, which may be the fit's error or a real instability.", "With the imaginary modes simply left out, phono3py gives 0.87 W/(m K) at 300 K, as a mean over directions, with principal values from 0.71 to 1.1. That is by relaxation times and tunnelling, and without four-phonon scattering. It may be far off, and counts as no value. In our test in DFT, five real crystals with modes of up to 110i cm⁻¹ came out at 0.3 to 1.9 times their measured conductivities.", "The forces are those of the antiferromagnetic state that was calculated, at 0 K. Its spins then have less symmetry than the crystal, so the fit averages the force constants over their domains, and misses the harmonic forces by 0.2%. Heat that the spins carry is left out, and so is their scattering of phonons. That scattering would lower the lattice's part, above all where the spins are disordered. In our test at 300 K, MnF₂, MnO and MnTe, and NiO and Fe₂O₃ with a U, came out at 0.7 to 1.4 times their measured conductivities, but Cr₂O₃ at 3.4 times.", "Its harmonic spectrum, by frozen waves, leaves it unsettled whether any mode is imaginary. The lowest came out at 10i cm⁻¹ at q = (0, 0, 1/4)."]}, "run_times": {"this_property": ["Drawing of randomly displaced supercells: 4 s on 4 vCPUs (AMD EPYC).", "r²SCAN+U single point, 30 runs (spin-polarised): from 67 s (224 atoms, 1 k-point) to 11 min (280 atoms, 2×2×2 k-mesh) on 16 vCPUs (AMD EPYC), summing to 88 min.", "PBEsol+U single point, 2 runs (56 atoms, spin-polarised): 12 s (12 k-points) and 44 s (54 k-points) on 16 vCPUs (AMD EPYC).", "PBEsol+U relaxation (56 atoms, 12 k-points, spin-polarised, 6 steps): 24 s on 16 vCPUs (AMD EPYC).", "PBEsol+U single point with band energies, 3 runs (56 atoms, 54 k-points, spin-polarised): from 44 s (bands at 13 k-points) to 2.2 min (bands at 61 k-points) on 16 vCPUs (AMD EPYC), summing to 4.2 min.", "PBEsol+U DFPT permittivity and Born charges with their ground state (56 atoms, 24 k-points, 96-point k-mesh for the field's response in a reduced basis, spin-polarised): 25 min on 32 vCPUs (AMD EPYC).", "phono3py, harmonic phonons, after a fit of force constants to given forces (28 atoms, 175 q-points): 1.7 min on 16 vCPUs (AMD EPYC).", "phono3py, phonon Boltzmann transport by relaxation times with three-phonon scattering, after a fit of force constants to given forces (28 atoms, 175 q-points): 3.0 min on 16 vCPUs (AMD EPYC).", "Together these used 40 vCPU-hours."]}}